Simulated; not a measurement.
{"property": "core-level binding energies and their shifts (XPS)", "surface": "α-cristobalite SiO₂(101) with 4.9 single silanols per nm²", "species": "What this step leaves on the surface.", "step": "Oxidant's insertion, on α-cristobalite SiO₂(101) with 4.9 single silanols per nm²: first Hf(MeCp)₂Me(OMe) binds at O–H and loses Me as CH₄; and in this step O₃ adds across a C–C bond of the grafted group's MeCp", "equation": "O–Hf(MeCp)₂(OMe)* + O₃ → O–Hf(MeCp)(OMe)(MeCpO₃)*", "notation": "A star marks what is bound to the surface. The atoms before a grafted atom count the surface's hydrogens that its ligands have taken, and it may be bonded to more. MeCp is methylcyclopentadienyl, Me is methyl and OMe is methoxo.", "molecules": ["Hf(MeCp)₂Me(OMe), methoxo(methyl)bis(methylcyclopentadienyl)hafnium", "O₃, ozone"], "structure_from": "r²SCAN+rVV10 in our DFT code relaxed it, after a search with a learned potential. In that functional the step's energy is -1.47 eV, where a negative one is downhill. That doesn't show that the step occurs, and the product may have lower forms.", "series": ["Core levels after a step on α-cristobalite SiO₂(101) with 4.9 single silanols per nm²: first M(MeCp)₂Me(OMe) binds at O–H and loses Me as CH₄; and in this step O₃ adds across a C–C bond of the grafted group's MeCp, changing the central atom M"], "slab": "The slab was cut from the bulk crystal, with two sheets of tetrahedra. Its lowest layers are held at the bulk's places, and their cut bonds are capped with H. Its top was annealed with the learned potential PET-MAD-S 1.6, and r²SCAN+rVV10 then chose among several forms. Here its cell has 68 O, 32 Si, 32 H, Hf and 13 C in all, on 1.63 nm², which makes 0.61 of the added species per nm².", "definition": "A binding energy is the energy that takes one electron out of that atom's core shell, with the other electrons relaxed and the nuclei held, as in the main line of an X-ray photoelectron spectrum (XPS). It counts from the clean face's vacuum level, with the substrate's own lines held where they are on the clean face, as spectra are aligned in practice. A measured spectrum counts from the sample's Fermi level, and so lies several eV lower, so it's the distances between the lines here, the substrate's included, that compare with one. A shift is this line less the other, so that a positive one is a higher binding energy. Its initial-state part is the change in the depth of the shell's Kohn–Sham level without a hole, and its final-state part is the rest, which is negative where the hole is better screened. Satellites, multiplets and vibrations are left out.", "method": "Plane-wave PAW DFT in VASP 6.6.1, in r²SCAN, HSE06 and PBEsol, all on that one structure, with a cutoff of 450 eV, real-space projectors, Gaussian smearing of 0.05 eV, the Γ point, and the Coulomb kernel cut off across the vacuum. The PAW files are O, Si_GW, H, Hf_sv_GW and C. Each energy is the difference of two self-consistent total energies, with and without the hole (ΔSCF). The hole is spherical and has no spin, and the rest of the core is frozen. The runs have no spin. The electron leaves the slab. Our own classical correction turns the thin slab, with a hole in every cell, into a thick solid with one hole. It treats the hole as a charge in a layered dielectric (after Komsa and Pasquarello, Phys. Rev. Lett. 110, 095505, 2013), whose permittivity is the slab's own answer to a field in r²SCAN. With a hole the bands' fillings are held, with few or no empty bands, so VASP's warnings of too few bands and of their order are expected. The energy is minimised until a step gains under 3 meV, or for at most 16 steps (twice, if those still gain over 30), in PBEsol from the ground state's orbitals, and then in each other functional from the last one's. That aims at the state which grows out of the ground state, though where the hole pulls an empty level down, electrons can drift into it. Charges are Bader's, from critic2, and count the hole's own. They're only a rough guide to a shift, since a hole makes its atom's basin swell, and the border between two atoms of one element moves easily. So a species' gain of Bader electrons overstates what the hole draws from the slab, most of all where its atom is bonded to the surface. A bond here is a distance within about 0.4 Å of the sum of two covalent radii.", "scale": "The calculation gives only differences, so each functional is made to match one measured line of each element, which no shift depends on: Hf 4f7/2 at 14.2 eV from the Fermi level in hafnium (as given by the X-Ray Data Booklet), with HSE06 made to match r²SCAN on HfCl4 gas instead; O 1s at 539.9 eV in H2O gas (as given by Ozaki et al., 2016); C 1s at 290.84 eV in CH4 gas (as given by Wang and Chong, 2025); Si 2p3/2 at 107.1 eV in SiH4 gas (our estimate from the 107.3 eV that Ozaki et al., 2016 give for Si 2p, which we take for the doublet's centre). ", "known_errors": "Our lab check was on OH, water and small molecules on oxides, half of them on TiO₂. r²SCAN missed 14 measured shifts between two lines of one element in one sample by 0.30 eV on average, or 11% of their mean size (HSE06 by 0.31 eV and PBEsol by 0.29 eV), and by 1.1 at most, and had the right sign in 14 of the 14 of 0.2 eV or more. It missed 4 distances between lines of unlike elements by 0.34 eV on average, or 0.16% (HSE06 by 0.26 eV and PBEsol by 0.53 eV), and by 0.5 at most. That met our own marks. It had no case like this one, with such a species on this sort of substrate, so these values' errors may be larger. A transition metal's own line in a compound is less sure: r²SCAN missed 6 measured shifts of Ti, Cr, Fe and Co between gases by 0.45 eV on average, or 18% (HSE06 by 0.30 eV). The scale of Hf is set in a metallic crystal, and carries over to other materials less well. On such scales r²SCAN's binding energies of gases were off from measurements by -0.1 to +0.1 eV for Sn, -1.2 to -0.3 eV for Ti, -1.1 to -0.3 eV for Cr, +0.3 to +0.4 eV for Fe and +0.2 to +0.9 eV for Co (at most 0.3%), and no other element was tested. A distance between such a line and another element's has that error too, and shifts between like compounds should be surer. On the molecules by which we chose the PAW files, r²SCAN's shifts differed on average from those of all-electron PySCF, whose whole core relaxes, by 0.04 eV for Hf (2%; 3 molecules; 0.25 eV in the final-state part alone), 0.03 eV for O (2%; 8 molecules; 0.05 eV in the final-state part alone), 0.05 eV for C (1%; 10 molecules; 0.03 eV in the final-state part alone) and 0.18 eV for Si (7%; 6 molecules; 0.11 eV in the final-state part alone). In tests on a few insulators and semiconductors, a line moved by 0.03 eV on average and 0.16 at most with the holes twice as far apart, at the same coverage (21 holes, in PBEsol); by 0.03 eV on average and 0.10 at most with a thicker slab (9 holes, in PBEsol); by 0.01 eV on average and 0.08 at most with a finer k-mesh (15 holes, in PBEsol); by 0.03 eV on average and 0.13 at most with a cutoff of 600 eV and exact projectors (9 holes, in r²SCAN). Between our thin slabs of one compound, the distance of the substrate's own lines from each other varies by up to about 0.4 eV (0.7 in SrTiO₃). No shift of a surface species from a free molecule was checked against measurements, and such a one also has the error of the face's vacuum level. The lines are for this coverage, and include the field of the species in the other cells. In three PBEsol tests outside metals, a quarter of the coverage moved a line by 0.14 to 0.37 eV, or 14 to 27% of the species' change to the vacuum level. A line also depends on its structure: bonds 0.02 Å shorter moved one molecule's Hf 4f by 0.22 eV.", "not_calculated": "The lines of 3 further sorts of atom in or beside the species.", "substrate": {"about": "Its own lines are of a hole on one atom near the clean slab's middle, which is only 4 Å under its outermost atoms, moved by their initial-state shifts to the mean of that element's atoms there.", "binding_energy_eV": {"Si 2p3/2": {"r²SCAN": 108.64, "HSE06": 108.69, "PBEsol": 108.4}, "O 1s": {"r²SCAN": 537.97, "HSE06": 537.95, "PBEsol": 537.94}}, "electronic_permittivity_in_the_slab's_middle_in_r²SCAN": 2.2, "change_of_the_vacuum_level_from_the_clean_face's_in_r²SCAN_eV": -0.63}, "lines": [{"line": "Hf 4f7/2", "atom": "Hf1", "which_is": "Hf in C13H17HfO4, bonded to O and 6 C, and to 2 O of the surface", "atoms_like_it_with_itself": 1, "bond_lengths_ang": {"O": [2.0], "C": [2.29, 2.47, 2.47, 2.51, 2.52, 2.53], "surface O": [1.96, 2.68]}, "height_over_the_clean_face's_outermost_heavy_atom_ang": 1.6, "binding_energy_eV": {"r²SCAN": 21.92, "HSE06": 21.86, "PBEsol": 21.65}, "shifts": [{"from": "free Hf(MeCp)2Me(OMe)'s Hf bonded to O and 11 C", "eV": {"r²SCAN": 1.09, "HSE06": 1.17, "PBEsol": 1.03}, "initial-state_part_in_r²SCAN_eV": 1.54, "final-state_part_in_r²SCAN_eV": -0.45}], "in_r²SCAN": {"bader_charge_without_and_with_the_hole_e": [2.36, 2.33], "species'_gain_of_bader_electrons_with_the_hole": 0.22, "correction_for_the_hole's_images_already_included_eV": 2.26}}, {"line": "O 1s", "atom": "O2", "which_is": "O in C13H17HfO4, bonded to C and O", "atoms_like_it_with_itself": 2, "bond_lengths_ang": {"C": [1.44], "O": [1.45]}, "height_over_the_clean_face's_outermost_heavy_atom_ang": 1.0, "doubt": "Its energy was slow to settle, probably as electrons drifted into a level that the hole pulls down. So every functional's value may include some or all of that transfer, and a measured line may be split, or lie higher. ", "binding_energy_eV": {"r²SCAN": 538.97, "HSE06": 539.14, "PBEsol": 539.01}, "shifts": [{"from": "the substrate's own line", "eV": {"r²SCAN": 0.99, "HSE06": 1.19, "PBEsol": 1.07}, "initial-state_part_in_r²SCAN_eV": 1.7, "final-state_part_in_r²SCAN_eV": -0.71}, {"from": "free O3's O bonded to O", "eV": {"r²SCAN": -2.78, "HSE06": -2.62, "PBEsol": -2.77}, "initial-state_part_in_r²SCAN_eV": -0.89, "final-state_part_in_r²SCAN_eV": -1.89}], "in_r²SCAN": {"bader_charge_without_and_with_the_hole_e": [-0.55, -0.31], "species'_gain_of_bader_electrons_with_the_hole": 0.07, "range_of_the_like_atoms'_initial-state_shifts_from_this_one_eV": [0.0, 0.25], "correction_for_the_hole's_images_already_included_eV": 2.23}}, {"line": "C 1s", "atom": "C3", "which_is": "C in C13H17HfO4, bonded to H, O and 2 C", "atoms_like_it_with_itself": 1, "bond_lengths_ang": {"H": [1.1], "O": [1.44], "C": [1.54, 1.58]}, "height_over_the_clean_face's_outermost_heavy_atom_ang": 1.5, "binding_energy_eV": {"r²SCAN": 291.78, "HSE06": 291.92, "PBEsol": 291.8}, "shifts": [{"from": "free Hf(MeCp)2Me(OMe)'s C bonded to H, 2 C and Hf (the mean of 4 such atoms, at 289.76 eV in r²SCAN, which lie from 289.61 to 289.86)", "eV": {"r²SCAN": 2.03, "HSE06": 2.08, "PBEsol": 1.94}, "initial-state_part_in_r²SCAN_eV": 2.34, "final-state_part_in_r²SCAN_eV": -0.31}], "in_r²SCAN": {"bader_charge_without_and_with_the_hole_e": [0.46, -0.53], "species'_gain_of_bader_electrons_with_the_hole": 0.07, "correction_for_the_hole's_images_already_included_eV": 2.24}}, {"line": "O 1s", "atom": "O4", "which_is": "O in C13H17HfO4, bonded to C and Hf", "atoms_like_it_with_itself": 1, "bond_lengths_ang": {"C": [1.43], "Hf": [2.0]}, "hydrogen_bonds": ["accepted from O, 1.69 Å from the H"], "height_over_the_clean_face's_outermost_heavy_atom_ang": 1.7, "binding_energy_eV": {"r²SCAN": 537.46, "HSE06": 537.41, "PBEsol": 537.59}, "shifts": [{"from": "the substrate's own line", "eV": {"r²SCAN": -0.51, "HSE06": -0.54, "PBEsol": -0.35}, "initial-state_part_in_r²SCAN_eV": 0.16, "final-state_part_in_r²SCAN_eV": -0.67}, {"from": "free Hf(MeCp)2Me(OMe)'s O bonded to C and Hf", "eV": {"r²SCAN": 1.01, "HSE06": 1.07, "PBEsol": 0.97}, "initial-state_part_in_r²SCAN_eV": 1.58, "final-state_part_in_r²SCAN_eV": -0.57}], "in_r²SCAN": {"bader_charge_without_and_with_the_hole_e": [-1.22, -0.72], "species'_gain_of_bader_electrons_with_the_hole": 0.15, "correction_for_the_hole's_images_already_included_eV": 2.24}}, {"line": "O 1s", "atom": "O5", "which_is": "O in C13H17HfO4, bonded to 2 O", "atoms_like_it_with_itself": 1, "bond_lengths_ang": {"O": [1.44, 1.45]}, "height_over_the_clean_face's_outermost_heavy_atom_ang": 2.1, "doubt": "Its energy was slow to settle, probably as electrons drifted into a level that the hole pulls down. So every functional's value may include some or all of that transfer, and a measured line may be split, or lie higher. ", "binding_energy_eV": {"r²SCAN": 540.14, "HSE06": 540.36, "PBEsol": 540.16}, "shifts": [{"from": "the substrate's own line", "eV": {"r²SCAN": 2.16, "HSE06": 2.41, "PBEsol": 2.21}, "initial-state_part_in_r²SCAN_eV": 2.93, "final-state_part_in_r²SCAN_eV": -0.77}, {"from": "free O3's O bonded to 2 O", "eV": {"r²SCAN": -7.16, "HSE06": -7.16, "PBEsol": -7.1}, "initial-state_part_in_r²SCAN_eV": -4.67, "final-state_part_in_r²SCAN_eV": -2.49}], "in_r²SCAN": {"bader_charge_without_and_with_the_hole_e": [-0.07, 0.01], "species'_gain_of_bader_electrons_with_the_hole": 0.08, "correction_for_the_hole's_images_already_included_eV": 2.24}}, {"line": "C 1s", "atom": "C6", "which_is": "C in C13H17HfO4, bonded to 3 C and Hf", "atoms_like_it_with_itself": 1, "bond_lengths_ang": {"C": [1.42, 1.42, 1.49], "Hf": [2.52]}, "height_over_the_clean_face's_outermost_heavy_atom_ang": 2.3, "binding_energy_eV": {"r²SCAN": 290.54, "HSE06": 290.66, "PBEsol": 290.62}, "shifts": [{"from": "free Hf(MeCp)2Me(OMe)'s C bonded to 3 C and Hf", "eV": {"r²SCAN": 0.54, "HSE06": 0.57, "PBEsol": 0.5}, "initial-state_part_in_r²SCAN_eV": 1.05, "final-state_part_in_r²SCAN_eV": -0.51}], "in_r²SCAN": {"bader_charge_without_and_with_the_hole_e": [-0.14, -1.25], "species'_gain_of_bader_electrons_with_the_hole": 0.11, "correction_for_the_hole's_images_already_included_eV": 2.29}}, {"line": "C 1s", "atom": "C7", "which_is": "C in C13H17HfO4, bonded to O and 3 C", "atoms_like_it_with_itself": 1, "bond_lengths_ang": {"O": [1.47], "C": [1.49, 1.51, 1.58]}, "height_over_the_clean_face's_outermost_heavy_atom_ang": 2.3, "binding_energy_eV": {"r²SCAN": 292.11, "HSE06": 292.29, "PBEsol": 292.16}, "shifts": [{"from": "free Hf(MeCp)2Me(OMe)'s C bonded to 3 C and Hf", "eV": {"r²SCAN": 2.11, "HSE06": 2.2, "PBEsol": 2.04}, "initial-state_part_in_r²SCAN_eV": 2.33, "final-state_part_in_r²SCAN_eV": -0.22}], "in_r²SCAN": {"bader_charge_without_and_with_the_hole_e": [0.41, -0.59], "species'_gain_of_bader_electrons_with_the_hole": 0.08, "correction_for_the_hole's_images_already_included_eV": 2.26}}, {"line": "C 1s", "atom": "C8", "which_is": "C in C13H17HfO4, bonded to H, 2 C and Hf", "atoms_like_it_with_itself": 1, "bond_lengths_ang": {"H": [1.1], "C": [1.48, 1.54], "Hf": [2.29]}, "height_over_the_clean_face's_outermost_heavy_atom_ang": 2.4, "binding_energy_eV": {"r²SCAN": 289.2, "HSE06": 289.28, "PBEsol": 289.33}, "shifts": [{"from": "free Hf(MeCp)2Me(OMe)'s C bonded to H, 2 C and Hf (the mean of 4 such atoms, at 289.85 eV in r²SCAN, which lie from 289.80 to 289.94)", "eV": {"r²SCAN": -0.65, "HSE06": -0.64, "PBEsol": -0.6}, "initial-state_part_in_r²SCAN_eV": -0.01, "final-state_part_in_r²SCAN_eV": -0.64}], "in_r²SCAN": {"bader_charge_without_and_with_the_hole_e": [-0.32, -1.14], "species'_gain_of_bader_electrons_with_the_hole": 0.1, "correction_for_the_hole's_images_already_included_eV": 2.28}}, {"line": "C 1s", "atom": "C9", "which_is": "C in C13H17HfO4, bonded to H, 2 C and Hf", "atoms_like_it_with_itself": 4, "bond_lengths_ang": {"H": [1.08], "C": [1.41, 1.42], "Hf": [2.53]}, "height_over_the_clean_face's_outermost_heavy_atom_ang": 3.1, "binding_energy_eV": {"r²SCAN": 290.29, "HSE06": 290.4, "PBEsol": 290.34}, "shifts": [{"from": "free Hf(MeCp)2Me(OMe)'s C bonded to H, 2 C and Hf (the mean of 8 such atoms, at 289.80 eV in r²SCAN, which lie from 289.61 to 289.94)", "eV": {"r²SCAN": 0.49, "HSE06": 0.51, "PBEsol": 0.44}, "initial-state_part_in_r²SCAN_eV": 1.0, "final-state_part_in_r²SCAN_eV": -0.51}], "in_r²SCAN": {"bader_charge_without_and_with_the_hole_e": [-0.26, -1.29], "species'_gain_of_bader_electrons_with_the_hole": 0.11, "range_of_the_like_atoms'_initial-state_shifts_from_this_one_eV": [-0.12, 0.11], "correction_for_the_hole's_images_already_included_eV": 2.3}}, {"line": "O 1s", "atom": "O10", "which_is": "surface O bonded to H and Si, and to Hf of the species", "atoms_like_it_with_itself": 1, "bond_lengths_ang": {"H": [0.97], "Si": [1.66], "species Hf": [2.68]}, "height_over_the_clean_face's_outermost_heavy_atom_ang": -0.2, "binding_energy_eV": {"r²SCAN": 538.98, "HSE06": 538.96, "PBEsol": 538.85}, "shifts": [{"from": "the substrate's own line", "eV": {"r²SCAN": 1.0, "HSE06": 1.01, "PBEsol": 0.91}, "initial-state_part_in_r²SCAN_eV": 0.96, "final-state_part_in_r²SCAN_eV": 0.04}], "in_r²SCAN": {"bader_charge_without_and_with_the_hole_e": [-1.45, -0.89], "correction_for_the_hole's_images_already_included_eV": 2.11}}, {"line": "O 1s", "atom": "O11", "which_is": "surface O bonded to Si, and to Hf of the species", "atoms_like_it_with_itself": 1, "bond_lengths_ang": {"Si": [1.6], "species Hf": [1.96]}, "height_over_the_clean_face's_outermost_heavy_atom_ang": 0.0, "binding_energy_eV": {"r²SCAN": 536.66, "HSE06": 536.63, "PBEsol": 536.72}, "shifts": [{"from": "the substrate's own line", "eV": {"r²SCAN": -1.31, "HSE06": -1.32, "PBEsol": -1.22}, "initial-state_part_in_r²SCAN_eV": -0.59, "final-state_part_in_r²SCAN_eV": -0.72}], "in_r²SCAN": {"bader_charge_without_and_with_the_hole_e": [-1.45, -0.82], "correction_for_the_hole's_images_already_included_eV": 2.14}}], "agreement_of_the_functionals": {"shifts_whose_sign_they_agree_on": 14, "shifts_whose_sign_they_disagree_on": 0, "their_mean_span": "0.13 eV, or 7% of the shifts' mean size"}, "clean_face's_top_atoms'_binding_energies_in_r²SCAN_eV": ["O bonded to H and Si, 0.3 Å deep: 538.52", "O bonded to 2 Si, 1.3 Å deep: 538.13", "O bonded to 2 Si, 1.9 Å deep: 538.04", "O bonded to 2 Si, 2.9 Å deep: 537.98"], "structure": {"about": "In Å, with z along the outward normal. The atoms with lines are numbered, and the rest of the species and the slab's nearest atoms follow.", "cell_ang": [[12.857, 0.0, 0.0], [-2.052, 12.692, 0.0], [0.0, 0.0, 23.0]], "atoms": ["Hf1 0.00 0.00 0.00", "O2 2.90 3.07 -0.60", "C3 1.57 2.78 -0.13", "O4 -1.49 1.32 0.11", "O5 3.45 3.87 0.47", "C6 -0.63 -2.34 0.70", "C7 1.21 4.03 0.76", "C8 1.48 1.55 0.79", "C9 -1.35 -1.47 1.56", "O10 -1.89 -0.57 -1.81", "O11 1.18 -0.15 -1.57", "C 1.09 3.46 2.13", "C 0.08 4.91 0.30", "C 1.29 2.13 2.13", "H 0.89 4.08 3.00", "H 0.26 5.29 -0.71", "H -0.06 5.75 0.98", "H -0.85 4.34 0.28", "H 0.97 2.75 -1.04", "H 2.42 0.97 0.71", "H 1.29 1.53 3.04", "C -1.22 -3.35 -0.23", "C 0.75 -2.15 0.97", "C 0.87 -1.17 1.99", "C -0.43 -0.76 2.36", "H -2.43 -1.37 1.58", "H -0.54 -3.56 -1.05", "H -2.18 -3.02 -0.64", "H -1.40 -4.28 0.30", "H 1.55 -2.66 0.45", "H 1.80 -0.81 2.41", "H -0.67 0.00 3.09", "C -2.23 1.85 1.20", "H -2.97 2.57 0.84", "H -1.56 2.36 1.90", "H -2.76 1.05 1.73", "O 2.42 4.86 0.62", "H -2.47 0.12 -1.46", "Si 1.53 0.51 -2.98", "Si -2.22 -1.13 -3.34", "H -1.99 2.43 -1.07", "H 2.93 5.52 -1.09", "O 1.80 -3.78 -1.86", "O -2.57 3.06 -1.57", "O 1.16 -8.01 -2.90", "H 2.72 -3.62 -1.63", "O 0.25 1.43 -3.37", "O -1.37 -2.48 -3.50", "O -1.74 -0.02 -4.41", "O 1.75 -0.63 -4.12", "O 2.83 1.47 -2.91", "O -3.77 -1.50 -3.55", "O -0.03 -4.68 -3.58", "O 3.26 5.95 -1.90", "O -2.56 -4.80 -2.90", "Si -1.49 -4.06 -3.85", "H -4.91 2.92 -1.57", "O 6.04 -8.85 -3.43", "Si 2.21 -7.28 -3.90", "Si 1.54 -4.34 -3.36", "O 3.66 -7.94 -3.69"]}, "run_times": ["the ground state of a slab in VASP, in PBEsol and then r²SCAN and then HSE06, with its answer to a field (146 atoms): 1,967 s on 16 vCPUs (AMD EPYC).", "a core hole of a slab in VASP, in PBEsol and then r²SCAN and then HSE06, 11 runs (146 atoms): 986 to 2,897 s each on 16 vCPUs (AMD EPYC, Intel Xeon)."]}